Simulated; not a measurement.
{"defect": "a vacancy of Si", "place": "4.6 Å into the Si from interface 2, the lower (001) face of Si under HfO₂", "stack": "HfO₂ on Si(001)", "series": ["the Si vacancy in a stack of HfO₂ on Si(001), by its depth at interface 2, the lower (001) face of Si under HfO₂"], "model": "The clean cell has 237 atoms and is 10.9 × 10.9 Å in the plane. It repeats 17 Å of Si and 14 Å of amorphous HfO₂, with no vacuum. The cell is a periodic stack of 17 Å of Si(001), at its own r²SCAN lattice in the plane, and 14 Å of amorphous HfO₂, of about 10.0 g/cm³. The channel's two faces have 24 Si–O and 4 Si–H bonds, and 2 Si–Si between their own atoms. The film has just enough oxygen to close every shell. The learned potentials NEP89 and PET-MAD melted the film and cooled it over about 160 ps, with restraints that kept the faces' chosen bonds, the layers and a small dipole, and kept it from crystallising. It was chosen from several such quenches for a clean gap and a weak field in the channel, in r²SCAN. r²SCAN made and undid 24 defects in it, to let it settle, and relaxed its atoms and its period. A real interface has many local structures, and this is only one model.", "method": "Plane-wave PAW DFT in our DFT code, with waves that fade out about a cutoff of 510 eV and end at 561, the one k-point (¼, ¼, ¼) and 0.01 eV of Gaussian smearing. The meta-GGA r²SCAN and the screened hybrid HSE06 each relaxed all the atoms, at a fixed lattice. The learned potential PET-MAD, which knows no charge, relaxed 64 starts near this site and proposed 32 forms. Rough neutral single points, and then the relaxed states' orbitals, suggested which charges could be stable with the Fermi level between about -0.2 and 1.4 eV on HSE06's scale below. No charge past ±4 was tried, nor past ±2 in a cell that differs from the clean one only by an O atom or an added H. r²SCAN relaxed the likeliest forms, and some that were built by rule, with the charge +4, +3, +2, +1, 0, −1, −2, −3 or −4. In each charge that it held, it also relaxed any new form among the lowest two that another learned potential found from those forms and 32 or more distortions. That search had two rounds, whose starts and forms are counted together, repeats included. The second had more and other distortions, and handed up to twice as many forms to r²SCAN. HSE06 relaxed the lowest of them and further starts, with the charge +2, +1, 0, −1 or −2. Each charge's lowest state was then solved again, in every functional, with a free spin and a search for lower electronic states. A charge counts only if it stays at the defect. Its periodic images are removed by this study's own solution of Komsa and Pasquarello's model, with a Gaussian charge and a fitted dipole between layers of calculated permittivity, lined up at the far atoms. As a check, HSE06 relaxed each state again in a cell of twice the area, without that search. A layer's band edges are calculated apart, in the same functional on a k-mesh, and lined up by the potential at its inner atoms. They are the bulk material's, and lack a thin layer's confinement, though a monolayer's are those of the lone sheet. A crystal's have r²SCAN's shift from spin–orbit coupling, which nothing else has, and a glass's lie in the tails of its bands. No energy has vibrations or temperature.", "known_errors": "Against 10 measured levels of dangling bonds at Si and SiC under SiO₂, HSE06 was 0.58 eV off on average (28% of the gap). That failed our check, as it did no better between like cases than predicting no change. On Si its +1/0 levels were on average 0.31 eV too low (28%), and its 0/−1 levels 0.13 eV too high (12%). On SiC those of a C adatom over a second-layer C, which may not be the measured centre, were 2.01 eV too high (62%). Against 46 measured levels of main-group defects in bulk crystals, placed in the middle of such stacks' channels, HSE06 gave a value for 43, and was 0.13 eV off on average (7% of the gap). That missed our marks, but beat predicting no change between like cases. Against 24 measured levels of transition metals placed likewise, HSE06 was 0.18 eV off on average (13% of the gap). That passed our check. Against 9 measured levels in insulators, which are less surely assigned, HSE06 gave a value for 7, and was 0.54 eV off on average (8% of the insulator's calculated gap), mostly too low. That missed our marks, but beat predicting no change between like cases. Against 36 measured valence offsets at insulators, HSE06 was 0.73 eV off on average (36% of their size), mostly too low. That missed our marks, but beat predicting no change between like cases. HSE06's isotropic hyperfine couplings were a median of 22% from 9 measured ones. That missed our marks, but beat predicting no change between like cases. This stack's HSE06 barrier for holes from Si into amorphous HfO₂, as a mean over its interfaces, is 0.20 eV (8%) under the median of 6 laboratories' measurements, which span 0.6 eV. This stack's HSE06 barrier for electrons from the valence edge of Si into amorphous HfO₂, as a mean over its interfaces, is 0.07 eV (2%) under one laboratory's measurement. A 4×4 k-mesh moved r²SCAN's formation energies of seven defects by up to 0.03 eV (about 1%) in a stack on Si that is 12 Å wide, and a Si vacancy's by 0.18 eV (about 5%) in one of 11 Å. The search for forms had one round unless the method says two, and it can miss a lower one, above all in a glass. After one round, a harder search put some charge over 0.1 eV lower in r²SCAN in 18 of 70 random defects, by 0.55 eV on average (19% of those formation energies) and up to 1.3. After two, a third round did so in 8 of 50 others, by 0.47 eV on average (23% of those formation energies) and up to 1.0. A state with fewer than two unpaired electrons had our DFT code's light search for lower electronic states, and its standard one lowered none of 180 such states. In 139 defects, VASP's r²SCAN levels on the same structures differed by 0.02 eV on average (0.8% of the first layer's HSE06 gap).", "notes": ["In r²SCAN charge −1 lies 0.16 eV lower, by its relaxation alone, once the defect has moved to a site nearby, which isn't counted here.", "In HSE06's charge −1 and −2 a neighbouring Si has moved into the vacant site and left its own, which makes another defect. So a level between such a charge and another joins two different defects.", "A cell of twice the area moves HSE06's energy of charge −1 by -0.21 eV and −2 by -0.22 eV, so the values aren't converged to better than that.", "At a level outside the gap of Si, one of the two charges would in time give its carrier to those bands. It stays at the defect here, since this thin cell's gap is wider or its own atoms hold it."], "conventions": "Edges, levels and orbitals count from each functional's own valence edge of Si, where that layer comes nearest to the defect. A formation energy has the Fermi level there, and exchanges atoms with Si. A solid element has its r²SCAN structure, a dense k-mesh, and no spin unless it's Cr, Mn, Fe, Co or Ni. Atoms keep their numbers in the clean stack. The near atoms' places count from the defect's centre, with z across the layers. Each is at its periodic image nearest that, so a bond may cross the cell's edge. An IAO charge is an atom's charge in our DFT code's intrinsic atomic orbitals. A distortion includes any shift of whole layers against each other, which so small a cell can exaggerate.", "the_site_in_the_clean_stack_in_HSE06": {"atoms": [{"atom": "Si32", "bonds_angstrom": ["Si 2.322", "Si 2.337", "Si 2.340", "Si 2.342"], "bond_angles_degrees": [105.7, 108.0, 108.3, 109.0, 111.7, 113.8], "iao_charge": 0.0}], "distances_between_its_neighbours_angstrom": [3.72, 3.77, 3.78, 3.81, 3.87, 3.92]}, "band_edges_eV": {"HSE06": {"Si": {"valence": 0.0, "conduction": 1.13}, "amorphous HfO₂": {"valence": -2.82, "conduction": 2.74}}, "HISS": {"Si": {"valence": 0.0, "conduction": 1.41}, "amorphous HfO₂": {"valence": -3.17, "conduction": 3.19}}, "TASK": {"Si": {"valence": 0.0, "conduction": 1.0}, "amorphous HfO₂": {"valence": -2.55, "conduction": 2.76}}, "r²SCAN": {"Si": {"valence": 0.0, "conduction": 0.76}, "amorphous HfO₂": {"valence": -2.29, "conduction": 2.15}}, "G₀W₀ from HSE06, in the bulk crystal, on HSE06's scale, with no like correction to the defect's levels": {"known_error": "G₀W₀'s edges aren't shown to be better than the hybrids'. It has no vertex terms or vibrations, its gap of Si is 1.41 eV, or 26% over the 1.12 measured at room temperature, and a start from r²SCAN made seven crystals' gaps 6 to 15% narrower.", "Si": {"valence": -0.55, "conduction": 0.86}}}, "lowest held charges as the Fermi level rises through the gap of Si": {"HSE06": ["0", "−1", "−2"], "HISS": ["+1", "0", "−1", "−2"], "TASK": ["0", "−1", "−2"], "r²SCAN": ["0", "−1"]}, "charge_transition_levels": [{"charges": "+2/+1", "eV": {"HSE06": -0.14, "HISS": -0.04, "TASK": -0.36, "r²SCAN": -0.26}, "against Si": {"under the valence edge": ["HSE06", "HISS", "TASK", "r²SCAN"]}, "in_HSE06": {"both_charges_can_be_the_lowest": false, "mass_weighted_distortion_angstrom_root_u": 2.9, "that without the shift of the whole Si against the rest": 2.1, "note": "The two charges differ in their bonds, so the distortion and any relaxation energy include that rebonding, which may have a barrier.", "from the edges of Si, eV": {"over_valence": -0.14, "under_conduction": 1.26}, "from the edges of amorphous HfO₂, eV": {"over_valence": 2.68, "under_conduction": 2.88}, "at the fixed atoms of charge +2": {"vertical_level_eV": 0.12, "relaxation_energy_eV": 0.26}, "at the fixed atoms of charge +1": {"vertical_level_eV": -0.33, "relaxation_energy_eV": 0.19}, "eV in a cell of twice the area": -0.04}}, {"charges": "+2/0", "eV": {"HSE06": -0.14, "HISS": 0.07, "TASK": -0.48, "r²SCAN": -0.24}, "against Si": {"under the valence edge": ["HSE06", "TASK", "r²SCAN"], "in the gap": ["HISS"]}, "in_HSE06": {"both_charges_can_be_the_lowest": true, "mass_weighted_distortion_angstrom_root_u": 17.0, "that without the shift of the whole Si against the rest": 14.3, "note": "The two charges differ in their bonds, so the distortion and any relaxation energy include that rebonding, which may have a barrier.", "from the edges of Si, eV": {"over_valence": -0.14, "under_conduction": 1.26}, "from the edges of amorphous HfO₂, eV": {"over_valence": 2.68, "under_conduction": 2.88}, "eV in a cell of twice the area": -0.16}}, {"charges": "+1/0", "eV": {"HSE06": -0.14, "HISS": 0.19, "TASK": -0.59, "r²SCAN": -0.23}, "against Si": {"under the valence edge": ["HSE06", "TASK", "r²SCAN"], "in the gap": ["HISS"]}, "in_HSE06": {"both_charges_can_be_the_lowest": false, "mass_weighted_distortion_angstrom_root_u": 15.6, "that without the shift of the whole Si against the rest": 13.6, "note": "The two charges differ in their bonds, so the distortion and any relaxation energy include that rebonding, which may have a barrier.", "from the edges of Si, eV": {"over_valence": -0.14, "under_conduction": 1.27}, "from the edges of amorphous HfO₂, eV": {"over_valence": 2.68, "under_conduction": 2.88}, "at the fixed atoms of charge +1": {"vertical_level_eV": 0.45, "relaxation_energy_eV": 0.59}, "eV in a cell of twice the area": -0.29}}, {"charges": "0/−1", "eV": {"HSE06": 0.91, "HISS": 1.06, "TASK": 0.81, "r²SCAN": 0.62}, "against Si": {"in the gap": ["HSE06", "HISS", "TASK", "r²SCAN"]}, "in_HSE06": {"both_charges_can_be_the_lowest": true, "mass_weighted_distortion_angstrom_root_u": 10.6, "note": "The two charges differ in their bonds, so the distortion and any relaxation energy include that rebonding, which may have a barrier.", "from the edges of Si, eV": {"over_valence": 0.91, "under_conduction": 0.21}, "from the edges of amorphous HfO₂, eV": {"over_valence": 3.73, "under_conduction": 1.82}, "at the fixed atoms of charge 0": {"vertical_level_eV": 1.28, "relaxation_energy_eV": 0.36}, "at the fixed atoms of charge −1": {"vertical_level_eV": 0.44, "relaxation_energy_eV": 0.47}, "eV in a cell of twice the area": 0.75}}, {"charges": "−1/−2", "eV": {"HSE06": 0.98, "HISS": 1.34, "TASK": 0.9, "r²SCAN": 0.77}, "against Si": {"in the gap": ["HSE06", "HISS", "TASK"], "over the conduction edge": ["r²SCAN"]}, "in_HSE06": {"both_charges_can_be_the_lowest": true, "mass_weighted_distortion_angstrom_root_u": 4.2, "note": "The two charges differ in their bonds, so the distortion and any relaxation energy include that rebonding, which may have a barrier.", "from the edges of Si, eV": {"over_valence": 0.98, "under_conduction": 0.15}, "from the edges of amorphous HfO₂, eV": {"over_valence": 3.79, "under_conduction": 1.76}, "at the fixed atoms of charge −1": {"vertical_level_eV": 1.26, "relaxation_energy_eV": 0.28}, "at the fixed atoms of charge −2": {"vertical_level_eV": 0.77, "relaxation_energy_eV": 0.21}, "eV in a cell of twice the area": 0.97}}], "U = E(q+1) + E(q−1) − 2E(q), in eV, by q": {"+1": {"HSE06": 0.0, "HISS": 0.23, "TASK": -0.24, "r²SCAN": 0.03}, "0": {"HSE06": 1.05, "HISS": 0.87, "TASK": 1.41, "r²SCAN": 0.85}, "−1": {"HSE06": 0.06, "HISS": 0.28, "TASK": 0.09, "r²SCAN": 0.15}}, "charge_states": [{"charge": "+2", "formation_energy_eV": {"HSE06": 3.72, "HISS": 3.85, "r²SCAN": 3.9}, "in_HSE06": {"net_spin_moment_mu_B": 0, "atoms": [{"atom": "Si24", "bonds_angstrom": {"Si15": 2.398, "Si29": 2.427, "Si14": 2.436}, "bond_angles_degrees": [95.4, 98.2, 103.9], "iao_charge": -0.03, "iao_charge_in_the_clean_stack": 0.01}, {"atom": "Si40", "bonds_angstrom": {"Si47": 2.369, "Si31": 2.378, "Si48": 2.448}, "bond_angles_degrees": [100.6, 101.0, 109.1], "iao_charge": -0.02, "iao_charge_in_the_clean_stack": 0.0}, {"atom": "Si19", "bonds_angstrom": {"Si11": 2.293, "Si16": 2.303, "Si27": 2.334}, "bond_angles_degrees": [112.2, 114.9, 117.1], "iao_charge": 0.16, "iao_charge_in_the_clean_stack": 0.0}, {"atom": "Si35", "bonds_angstrom": {"Si46": 2.322, "Si43": 2.327, "Si25": 2.332}, "bond_angles_degrees": [114.7, 115.4, 117.7], "iao_charge": 0.15, "iao_charge_in_the_clean_stack": 0.0}, {"atom": "O116", "bonds_angstrom": {"Si5": 1.641, "Si8": 1.654}, "bond_angles_degrees": [159.0], "iao_charge": -0.91, "iao_charge_in_the_clean_stack": -0.88}, {"atom": "Hf153", "bonds_angstrom": {"O181": 1.958, "O152": 2.027, "O204": 2.058, "O126": 2.064, "O133": 2.209, "O230": 2.66}, "iao_charge": 1.59, "iao_charge_in_the_clean_stack": 1.58}, {"atom": "O123", "bonds_angstrom": {"Si5": 1.617, "Hf169": 2.038}, "bond_angles_degrees": [142.1], "iao_charge": -0.86, "iao_charge_in_the_clean_stack": -0.88}, {"atom": "Hf211", "bonds_angstrom": {"O184": 1.973, "O181": 1.996, "O175": 2.039, "O131": 2.057, "O202": 2.074}, "iao_charge": 1.54, "iao_charge_in_the_clean_stack": 1.56}], "distances_across_the_defect_angstrom": {"Si24–Si40": 2.8, "Si24–Si19": 3.73, "Si24–Si35": 3.75, "Si40–Si19": 3.89, "Si40–Si35": 3.97, "Si19–Si35": 4.38}, "broken_bonds_angstrom": {"O116–Hf153": 2.85, "O123–Hf211": 3.27}, "largest_move_of_a_host_atom_angstrom": {"within 5 Å": 0.64, "beyond": 0.75}, "localised_orbitals": [{"eV": 0.09, "spin": "both", "filling": 0.0, "share_on_the_near_atoms": 0.64, "largest_shares": {"Si19": 0.24, "Si35": 0.1, "Si24": 0.05, "Si16": 0.04}}, {"eV": 0.33, "spin": "both", "filling": 0.0, "share_on_the_near_atoms": 0.63, "largest_shares": {"Si35": 0.28, "Si19": 0.12}}, {"eV": 0.83, "spin": "both", "filling": 0.0, "share_on_the_near_atoms": 0.62, "largest_shares": {"Si40": 0.18, "Si24": 0.16, "Si14": 0.07, "Si48": 0.06}}], "included_correction_for_periodic_images_eV": 0.1, "near_atoms_angstrom": {"Si24": [-1.24, -0.88, -0.94], "Si40": [-1.33, 1.1, 1.04], "Si35": [1.57, -1.58, 1.44], "Si19": [1.49, 1.58, -1.59], "Si14": [0.03, -2.41, -2.35], "Si48": [-0.01, 2.55, 2.52], "Si15": [-2.6, 0.12, -2.64], "Si29": [-2.67, -2.58, 0.03], "Si47": [-2.69, -0.01, 2.63], "Si31": [-2.63, 2.72, -0.12], "Si43": [2.74, 0.02, 2.66], "Si46": [-0.01, -2.76, 2.66], "Si11": [2.76, 0.04, -2.72], "Si27": [2.75, 2.8, -0.05], "Si25": [2.83, -2.75, -0.13], "Si16": [0.01, 2.76, -2.9], "Si56": [-1.35, -1.36, 3.99], "Si8": [-1.7, 1.7, -4.2], "O116": [-2.74, 2.98, -4.41], "O126": [-1.56, 1.23, -5.73], "Si5": [-3.79, 4.18, -4.03], "Hf153": [-2.63, 2.25, -7.17], "O202": [3.5, 2.1, -7.36], "O123": [-4.2, 5.01, -5.35], "O230": [-0.16, 2.6, -8.09], "O181": [-4.54, 2.5, -6.83], "O152": [-2.07, 4.2, -7.18], "O204": [-3.03, 0.48, -8.14], "Hf169": [-3.43, -5.12, -7.08], "O175": [3.27, 4.79, -7.76], "Hf211": [4.91, 3.58, -7.69], "O133": [-2.86, 2.9, -9.27], "O131": [-4.6, 4.95, -8.39], "O184": [4.92, 3.13, -9.61]}}, "change of HSE06's formation energy in a cell of twice the area, eV": 0.0, "higher_forms_without_the_electronic_search": {"HSE06": [{"eV_higher": 0.06, "net_spin_moment_mu_B": 0, "new_bonds_angstrom": {"Si19–Si24": 2.42, "Si24–Si40": 2.56}, "broken_bonds_angstrom": {"Si24–Si29": 3.82, "O123–Hf211": 3.23}}], "r²SCAN": [{"eV_higher": 0.03, "net_spin_moment_mu_B": 0, "broken_bonds_angstrom": {"O123–Hf211": 3.1}}, {"eV_higher": 0.21, "net_spin_moment_mu_B": 0, "new_bonds_angstrom": {"Si19–O117": 1.84}, "broken_bonds_angstrom": {"O158–Hf215": 3.02}}]}}, {"charge": "+1", "formation_energy_eV": {"HSE06": 3.58, "HISS": 3.81, "r²SCAN": 3.64}, "in_HSE06": {"net_spin_moment_mu_B": 1, "atoms": [{"atom": "Si24", "bonds_angstrom": {"Si15": 2.404, "Si29": 2.422, "Si14": 2.445}, "bond_angles_degrees": [95.0, 97.8, 103.7], "iao_charge": -0.01, "iao_charge_in_the_clean_stack": 0.01}, {"atom": "Si40", "bonds_angstrom": {"Si47": 2.367, "Si31": 2.387, "Si48": 2.464}, "bond_angles_degrees": [99.6, 100.0, 108.5], "iao_charge": 0.0, "iao_charge_in_the_clean_stack": 0.0}, {"atom": "Si19", "bonds_angstrom": {"Si11": 2.321, "Si27": 2.345, "Si16": 2.354}, "bond_angles_degrees": [106.3, 108.8, 110.8], "iao_charge": -0.06, "iao_charge_in_the_clean_stack": 0.0}, {"atom": "Si35", "bonds_angstrom": {"Si46": 2.326, "Si43": 2.328, "Si25": 2.33}, "bond_angles_degrees": [115.1, 115.6, 117.4], "iao_charge": 0.17, "iao_charge_in_the_clean_stack": 0.0}, {"atom": "O123", "bonds_angstrom": {"Si5": 1.626, "Hf169": 2.034}, "bond_angles_degrees": [140.5], "iao_charge": -0.86, "iao_charge_in_the_clean_stack": -0.88}, {"atom": "Hf211", "bonds_angstrom": {"O184": 1.981, "O181": 1.988, "O175": 2.043, "O131": 2.06, "O202": 2.074}, "iao_charge": 1.54, "iao_charge_in_the_clean_stack": 1.56}], "distances_across_the_defect_angstrom": {"Si24–Si40": 2.73, "Si24–Si19": 3.5, "Si40–Si19": 3.64, "Si24–Si35": 3.74, "Si40–Si35": 3.95, "Si19–Si35": 4.17}, "broken_bonds_angstrom": {"O123–Hf211": 3.17}, "largest_move_of_a_host_atom_angstrom": {"within 5 Å": 0.64, "beyond": 0.75}, "hirshfeld_spins": {"Si19": 0.42}, "hyperfine_couplings_MHz": [{"atom": "Si19", "isotope": "Si-29", "isotropic": -261.6, "principal_values": [-370.1, -207.4, -207.2]}, {"atom": "Si29", "isotope": "Si-29", "isotropic": -74.1, "principal_values": [-83.4, -69.8, -69.1]}, {"atom": "Si24", "isotope": "Si-29", "isotropic": -71.3, "principal_values": [-78.6, -70.0, -65.2]}, {"atom": "Si40", "isotope": "Si-29", "isotropic": -10.0, "principal_values": [-12.6, -9.4, -7.9]}], "localised_orbitals": [{"eV": -0.26, "spin": "up", "filling": 1.0, "share_on_the_near_atoms": 0.54, "largest_shares": {"Si19": 0.22, "Si16": 0.05, "Si29": 0.04, "Si24": 0.04}}, {"eV": 0.46, "spin": "down", "filling": 0.0, "share_on_the_near_atoms": 0.64, "largest_shares": {"Si35": 0.33}}, {"eV": 0.49, "spin": "up", "filling": 0.0, "share_on_the_near_atoms": 0.63, "largest_shares": {"Si35": 0.37}}, {"eV": 0.84, "spin": "down", "filling": 0.0, "share_on_the_near_atoms": 0.66, "largest_shares": {"Si19": 0.3, "Si16": 0.06, "Si35": 0.06}}], "included_correction_for_periodic_images_eV": 0.0, "near_atoms_angstrom": {"Si24": [-1.25, -0.88, -0.92], "Si40": [-1.33, 1.05, 1.01], "Si19": [1.34, 1.42, -1.45], "Si35": [1.58, -1.58, 1.43], "Si14": [0.03, -2.41, -2.34], "Si48": [-0.01, 2.52, 2.49], "Si15": [-2.59, 0.11, -2.65], "Si29": [-2.68, -2.6, 0.0], "Si47": [-2.7, -0.02, 2.61], "Si31": [-2.63, 2.7, -0.13], "Si43": [2.75, 0.02, 2.65], "Si46": [-0.02, -2.77, 2.64], "Si11": [2.75, 0.06, -2.7], "Si27": [2.73, 2.77, -0.12], "Si25": [2.83, -2.77, -0.14], "Si16": [0.05, 2.73, -2.91], "Si56": [-1.35, -1.37, 3.97], "Si5": [-3.8, 4.14, -4.05], "O202": [3.5, 2.13, -7.36], "O123": [-4.23, 4.97, -5.38], "O181": [-4.56, 2.46, -6.84], "Hf169": [-3.42, -5.1, -7.06], "O175": [3.28, 4.82, -7.76], "Hf211": [4.92, 3.61, -7.66], "O131": [-4.58, 4.96, -8.38], "O184": [4.93, 3.16, -9.59]}}, "change of HSE06's formation energy in a cell of twice the area, eV": 0.1, "higher_forms_without_the_electronic_search": {"HSE06": [{"eV_higher": 0.05, "net_spin_moment_mu_B": 1, "broken_bonds_angstrom": {"O158–Hf215": 3.05}}], "r²SCAN": [{"eV_higher": 0.04, "net_spin_moment_mu_B": 1, "new_bonds_angstrom": {"Si19–Si24": 2.41, "Si24–Si40": 2.6}, "broken_bonds_angstrom": {"Si24–Si29": 3.57, "O158–Hf215": 3.01}}, {"eV_higher": 0.07, "net_spin_moment_mu_B": 1}, {"eV_higher": 0.34, "net_spin_moment_mu_B": 1, "new_bonds_angstrom": {"Si19–O117": 1.85}, "broken_bonds_angstrom": {"O158–Hf215": 2.98}}]}}, {"charge": "0", "formation_energy_eV": {"HSE06": 3.44, "HISS": 4.0, "r²SCAN": 3.41}, "in_HSE06": {"net_spin_moment_mu_B": 0, "atoms": [{"atom": "Si24", "bonds_angstrom": {"Si14": 2.362, "Si29": 2.384, "Si15": 2.498}, "bond_angles_degrees": [97.2, 97.5, 102.1], "iao_charge": -0.01, "iao_charge_in_the_clean_stack": 0.01}, {"atom": "Si40", "bonds_angstrom": {"Si48": 2.352, "Si31": 2.356, "Si47": 2.518}, "bond_angles_degrees": [98.6, 99.6, 109.3], "iao_charge": 0.0, "iao_charge_in_the_clean_stack": 0.0}, {"atom": "Si19", "bonds_angstrom": {"Si27": 2.385, "Si16": 2.408, "Si11": 2.433}, "bond_angles_degrees": [95.8, 99.3, 107.5], "iao_charge": -0.01, "iao_charge_in_the_clean_stack": 0.0}, {"atom": "Si35", "bonds_angstrom": {"Si46": 2.346, "Si25": 2.372, "Si43": 2.528}, "bond_angles_degrees": [99.4, 100.1, 108.4], "iao_charge": 0.01, "iao_charge_in_the_clean_stack": 0.0}, {"atom": "O158", "bonds_angstrom": {"Hf169": 2.015, "Hf147": 2.162, "Hf143": 2.337}, "bond_angles_degrees": [102.5, 127.5, 130.1], "iao_charge": -0.83, "iao_charge_in_the_clean_stack": -0.84}, {"atom": "Hf215", "bonds_angstrom": {"O233": 1.93, "O151": 1.981, "O221": 1.992, "O161": 2.119, "O128": 2.296}, "iao_charge": 1.61, "iao_charge_in_the_clean_stack": 1.61}], "distances_across_the_defect_angstrom": {"Si24–Si35": 2.76, "Si40–Si19": 2.77, "Si24–Si19": 3.41, "Si24–Si40": 3.44, "Si19–Si35": 3.57, "Si40–Si35": 3.6}, "broken_bonds_angstrom": {"O158–Hf215": 3.04}, "largest_move_of_a_host_atom_angstrom": {"within 5 Å": 0.55, "beyond": 0.59}, "localised_orbitals": [{"eV": 1.21, "spin": "both", "filling": 0.0, "share_on_the_near_atoms": 0.59, "largest_shares": {"Si35": 0.16, "Si24": 0.13, "Si15": 0.07, "Si43": 0.06}}, {"eV": 1.28, "spin": "both", "filling": 0.0, "share_on_the_near_atoms": 0.62, "largest_shares": {"Si40": 0.17, "Si19": 0.14, "Si47": 0.07, "Si11": 0.05}}], "included_correction_for_periodic_images_eV": 0.0, "near_atoms_angstrom": {"Si24": [-1.0, -1.4, -0.99], "Si35": [0.99, -1.49, 0.92], "Si19": [0.84, 1.47, -1.08], "Si40": [-1.08, 1.46, 0.91], "Si11": [2.3, 0.0, -2.36], "Si43": [2.46, -0.07, 2.4], "Si15": [-2.45, -0.03, -2.5], "Si47": [-2.56, 0.05, 2.38], "Si48": [-0.03, 2.74, 2.59], "Si46": [-0.07, -2.79, 2.56], "Si27": [2.59, 2.76, -0.12], "Si25": [2.63, -2.82, -0.15], "Si14": [-0.1, -2.82, -2.65], "Si29": [-2.74, -2.75, -0.07], "Si31": [-2.72, 2.78, -0.16], "Si16": [-0.1, 2.75, -2.89], "Si56": [-1.38, -1.35, 3.86], "Hf147": [-3.1, -1.41, -7.25], "Hf143": [4.52, -2.66, -7.09], "O158": [-4.13, -3.31, -7.07], "Hf169": [-3.31, -5.14, -6.93], "O151": [-3.08, -2.2, -9.26], "O161": [4.57, -3.55, -8.92], "Hf215": [-4.57, -3.23, -10.08], "O221": [-3.81, -4.98, -10.66], "O128": [-3.15, -3.04, -11.87], "O233": [5.54, -1.94, -11.29]}}, "change of HSE06's formation energy in a cell of twice the area, eV": -0.05, "higher_forms_without_the_electronic_search": {"r²SCAN": [{"eV_higher": 0.36, "net_spin_moment_mu_B": 0, "broken_bonds_angstrom": {"O123–Hf211": 3.03}}, {"eV_higher": 0.73, "net_spin_moment_mu_B": 0, "new_bonds_angstrom": {"Si15–Si19": 2.38, "Si19–Si24": 2.31, "Si19–Si40": 2.45, "Si24–Si35": 2.44}, "broken_bonds_angstrom": {"Si11–Si19": 3.54, "Si15–Si24": 3.46, "Si19–Si27": 4.02}}, {"eV_higher": 0.97, "net_spin_moment_mu_B": 0, "new_bonds_angstrom": {"Si19–O117": 1.87}}]}}, {"charge": "−1", "formation_energy_eV": {"HSE06": 4.35, "HISS": 5.05, "r²SCAN": 4.03}, "in_HSE06": {"net_spin_moment_mu_B": 1, "atoms": [{"atom": "Si24", "bonds_angstrom": {"Si19": 2.391, "Si40": 2.505, "Si35": 2.567, "Si14": 2.621}, "bond_angles_degrees": [89.3, 91.2, 95.2, 96.2, 104.2, 160.4], "iao_charge": 0.07, "iao_charge_in_the_clean_stack": 0.01}, {"atom": "Si40", "bonds_angstrom": {"Si31": 2.355, "Si47": 2.36, "Si48": 2.415, "Si24": 2.505}, "bond_angles_degrees": [102.1, 103.3, 106.5, 109.5, 111.4, 123.5], "iao_charge": -0.03, "iao_charge_in_the_clean_stack": 0.0}, {"atom": "Si19", "bonds_angstrom": {"Si11": 2.331, "Si16": 2.383, "Si24": 2.391, "Si27": 2.393}, "bond_angles_degrees": [101.5, 103.4, 107.9, 108.1, 111.1, 124.3], "iao_charge": -0.01, "iao_charge_in_the_clean_stack": 0.0}, {"atom": "Si35", "bonds_angstrom": {"Si25": 2.362, "Si46": 2.365, "Si43": 2.409, "Si24": 2.567}, "bond_angles_degrees": [102.3, 103.1, 106.2, 108.9, 110.2, 124.6], "iao_charge": -0.09, "iao_charge_in_the_clean_stack": 0.0}, {"atom": "Si29", "bonds_angstrom": {"Si38": 2.335, "Si21": 2.344, "Si39": 2.355}, "bond_angles_degrees": [108.8, 110.8, 111.1], "iao_charge": -0.07, "iao_charge_in_the_clean_stack": -0.01}, {"atom": "Si15", "bonds_angstrom": {"Si23": 2.343, "Si7": 2.374, "Si8": 2.392}, "bond_angles_degrees": [100.3, 101.0, 109.1], "iao_charge": -0.24, "iao_charge_in_the_clean_stack": -0.16}, {"atom": "O158", "bonds_angstrom": {"Hf169": 2.008, "Hf147": 2.161, "Hf143": 2.348}, "bond_angles_degrees": [102.6, 128.2, 129.1], "iao_charge": -0.82, "iao_charge_in_the_clean_stack": -0.84}, {"atom": "Hf215", "bonds_angstrom": {"O233": 1.932, "O151": 1.978, "O221": 1.995, "O161": 2.11, "O128": 2.305}, "iao_charge": 1.6, "iao_charge_in_the_clean_stack": 1.61}], "distances_across_the_defect_angstrom": {"Si24–Si19": 2.39, "Si24–Si40": 2.5, "Si24–Si35": 2.57, "Si40–Si19": 3.62, "Si40–Si35": 3.62, "Si19–Si35": 3.69}, "new_bonds_angstrom": {"Si19–Si24": 2.39, "Si24–Si35": 2.57, "Si24–Si40": 2.5, "Hf179–O181": 2.62}, "broken_bonds_angstrom": {"Si15–Si24": 2.68, "Si24–Si29": 3.52, "O158–Hf215": 3.01}, "largest_move_of_a_host_atom_angstrom": {"within 5 Å": 1.5, "beyond": 0.74}, "hirshfeld_spins": {"Si29": 0.41}, "hyperfine_couplings_MHz": [{"atom": "Si29", "isotope": "Si-29", "isotropic": -277.7, "principal_values": [-383.9, -224.9, -224.3]}, {"atom": "Si26", "isotope": "Si-29", "isotropic": -41.3, "principal_values": [-50.7, -37.2, -36.1]}, {"atom": "Si14", "isotope": "Si-29", "isotropic": -37.0, "principal_values": [-45.4, -33.6, -31.9]}, {"atom": "Si19", "isotope": "Si-29", "isotropic": -34.3, "principal_values": [-39.6, -31.9, -31.5]}], "localised_orbitals": [{"eV": 0.5, "spin": "down", "filling": 1.0, "share_on_the_near_atoms": 0.63, "largest_shares": {"Si15": 0.14, "Si35": 0.12, "Si14": 0.09, "Si40": 0.07}}, {"eV": 0.52, "spin": "up", "filling": 1.0, "share_on_the_near_atoms": 0.63, "largest_shares": {"Si15": 0.13, "Si14": 0.11, "Si35": 0.11, "Si40": 0.08}}, {"eV": 1.23, "spin": "down", "filling": 0.0, "share_on_the_near_atoms": 0.51, "largest_shares": {"Si29": 0.32}}, {"eV": 1.7, "spin": "up", "filling": 0.0, "share_on_the_near_atoms": 0.46, "largest_shares": {"Si24": 0.11, "Si14": 0.06, "Si40": 0.06, "Si15": 0.04}}, {"eV": 1.71, "spin": "down", "filling": 0.0, "share_on_the_near_atoms": 0.45, "largest_shares": {"Si24": 0.1, "Si14": 0.06, "Si40": 0.06, "Si35": 0.04}}], "included_correction_for_periodic_images_eV": 0.08, "near_atoms_angstrom": {"Si24": [-0.41, -0.34, -0.71], "Si35": [1.18, -1.37, 1.03], "Si40": [-1.41, 1.17, 1.03], "Si19": [1.14, 1.28, -1.54], "Si14": [-0.04, -2.43, -2.24], "Si15": [-2.39, 0.12, -2.46], "Si48": [-0.09, 2.55, 2.5], "Si43": [2.58, -0.1, 2.51], "Si27": [2.57, 2.62, -0.17], "Si46": [-0.02, -2.75, 2.52], "Si47": [-2.76, -0.04, 2.54], "Si11": [2.69, 0.0, -2.72], "Si31": [-2.74, 2.73, -0.13], "Si25": [2.71, -2.78, -0.09], "Si29": [-2.81, -2.84, -0.09], "Si16": [-0.05, 2.74, -3.01], "Si56": [-1.39, -1.41, 3.88], "Si39": [-4.13, -1.42, 1.24], "Si23": [-4.09, 1.36, -1.44], "Si38": [-1.4, -4.16, 1.23], "Si8": [-1.77, 1.62, -4.22], "Si7": [-3.36, -1.66, -3.7], "Si21": [-4.22, -4.18, -1.4], "Hf147": [-3.09, -1.39, -7.2], "Hf143": [4.51, -2.64, -7.07], "O158": [-4.12, -3.29, -7.08], "Hf169": [-3.33, -5.13, -6.96], "O151": [-3.08, -2.17, -9.26], "O161": [4.58, -3.52, -8.92], "Hf215": [-4.57, -3.21, -10.06], "O221": [-3.83, -4.96, -10.67], "O128": [-3.15, -3.02, -11.87], "O233": [5.53, -1.93, -11.28]}}, "change of HSE06's formation energy in a cell of twice the area, eV": -0.21, "higher_forms_without_the_electronic_search": {"HSE06": [{"eV_higher": 0.03, "net_spin_moment_mu_B": 1}], "r²SCAN": [{"eV_higher": 0.03, "net_spin_moment_mu_B": 1}, {"eV_higher": 0.09, "net_spin_moment_mu_B": 1}]}}, {"charge": "−2", "formation_energy_eV": {"HSE06": 5.33, "HISS": 6.39, "r²SCAN": 4.8}, "in_HSE06": {"net_spin_moment_mu_B": 0, "atoms": [{"atom": "Si24", "bonds_angstrom": {"Si19": 2.42, "Si40": 2.533, "Si14": 2.575, "Si35": 2.579}, "bond_angles_degrees": [89.8, 90.1, 92.9, 94.2, 103.0, 164.1], "iao_charge": 0.09, "iao_charge_in_the_clean_stack": 0.01}, {"atom": "Si40", "bonds_angstrom": {"Si31": 2.355, "Si47": 2.364, "Si48": 2.423, "Si24": 2.533}, "bond_angles_degrees": [102.0, 102.2, 106.9, 109.1, 111.1, 124.7], "iao_charge": -0.05, "iao_charge_in_the_clean_stack": 0.0}, {"atom": "Si19", "bonds_angstrom": {"Si11": 2.335, "Si16": 2.39, "Si27": 2.398, "Si24": 2.42}, "bond_angles_degrees": [100.9, 103.4, 106.6, 107.5, 110.1, 127.4], "iao_charge": -0.04, "iao_charge_in_the_clean_stack": 0.0}, {"atom": "Si35", "bonds_angstrom": {"Si25": 2.362, "Si46": 2.367, "Si43": 2.416, "Si24": 2.579}, "bond_angles_degrees": [102.3, 102.7, 106.5, 108.5, 109.6, 125.6], "iao_charge": -0.09, "iao_charge_in_the_clean_stack": 0.0}, {"atom": "Si15", "bonds_angstrom": {"Si23": 2.344, "Si7": 2.366, "Si8": 2.386}, "bond_angles_degrees": [100.3, 102.5, 110.0], "iao_charge": -0.22, "iao_charge_in_the_clean_stack": -0.16}, {"atom": "Si29", "bonds_angstrom": {"Si38": 2.363, "Si39": 2.367, "Si21": 2.369}, "bond_angles_degrees": [101.6, 102.0, 104.5], "iao_charge": -0.28, "iao_charge_in_the_clean_stack": -0.01}], "distances_across_the_defect_angstrom": {"Si24–Si19": 2.42, "Si24–Si40": 2.53, "Si24–Si35": 2.58, "Si40–Si19": 3.59, "Si40–Si35": 3.61, "Si19–Si35": 3.66}, "new_bonds_angstrom": {"Si19–Si24": 2.42, "Si24–Si35": 2.58, "Si24–Si40": 2.53, "Hf179–O181": 2.61}, "broken_bonds_angstrom": {"Si15–Si24": 2.66, "Si24–Si29": 3.19}, "largest_move_of_a_host_atom_angstrom": {"within 5 Å": 1.39, "beyond": 0.66}, "localised_orbitals": [{"eV": 0.69, "spin": "both", "filling": 1.0, "share_on_the_near_atoms": 0.52, "largest_shares": {"Si29": 0.18, "Si15": 0.08, "Si35": 0.06, "Si24": 0.04}}, {"eV": 0.85, "spin": "both", "filling": 1.0, "share_on_the_near_atoms": 0.6, "largest_shares": {"Si14": 0.11, "Si29": 0.09, "Si40": 0.08, "Si15": 0.08}}], "included_correction_for_periodic_images_eV": 0.25, "near_atoms_angstrom": {"Si24": [-0.45, -0.42, -0.76], "Si40": [-1.42, 1.13, 1.0], "Si35": [1.16, -1.4, 1.01], "Si19": [1.13, 1.25, -1.53], "Si14": [0.02, -2.42, -2.3], "Si15": [-2.41, 0.1, -2.49], "Si48": [-0.11, 2.53, 2.48], "Si43": [2.57, -0.11, 2.49], "Si27": [2.56, 2.63, -0.19], "Si46": [-0.05, -2.78, 2.5], "Si47": [-2.78, -0.06, 2.52], "Si29": [-2.66, -2.65, -0.24], "Si11": [2.7, 0.0, -2.72], "Si31": [-2.74, 2.72, -0.13], "Si25": [2.72, -2.79, -0.09], "Si16": [-0.05, 2.72, -3.0], "Si56": [-1.4, -1.42, 3.87], "Si38": [-1.47, -4.12, 1.18], "Si23": [-4.1, 1.34, -1.44], "Si39": [-4.12, -1.48, 1.21], "Si8": [-1.77, 1.61, -4.22], "Si7": [-3.36, -1.7, -3.7], "Si21": [-4.16, -4.13, -1.32]}}, "change of HSE06's formation energy in a cell of twice the area, eV": -0.22, "higher_forms_without_the_electronic_search": {"HSE06": [{"eV_higher": 0.17, "net_spin_moment_mu_B": 0, "new_bonds_angstrom": {"Si19–Si40": 2.58, "Si24–Si40": 2.59}}], "r²SCAN": [{"eV_higher": 0.14, "net_spin_moment_mu_B": 0, "new_bonds_angstrom": {"Si19–Si40": 2.57, "Si24–Si40": 2.59}}, {"eV_higher": 0.26, "net_spin_moment_mu_B": 0, "new_bonds_angstrom": {"Si24–Si35": 2.53}, "broken_bonds_angstrom": {"Si25–Si35": 2.8, "Si35–Si43": 2.69}}]}}], "charges_tried_and_not_held": {"r²SCAN": {"+4": "a hole lay in the stack's own filled states, wholly or in part", "+3": "a hole lay in the stack's own filled states, wholly or in part", "−3": "an electron lay in the stack's own empty states, wholly or in part", "−4": "an electron lay in the stack's own empty states, wholly or in part"}}, "agreement_of_the_functionals": {"formation_energies_of_one_sign": "5 of 5"}, "run_times": ["r²SCAN relaxation in our DFT code, 66 runs (236 to 237 atoms): 120 to 2,986 s each on 16 vCPUs (AMD EPYC, AMD EPYC 9755, Intel Xeon, Intel Xeon 6975P-C, Intel Xeon Platinum 8488C).", "search of the defect's forms with the learned potential PET-MAD, 2 runs (236 atoms): 374 to 448 s each on 16 vCPUs (AMD EPYC).", "r²SCAN single point with a search for lower states in our DFT code, 6 runs (236 to 237 atoms): 243 to 933 s each on 16 vCPUs (AMD EPYC, Intel Xeon, Intel Xeon 6975P-C).", "r²SCAN rough single points on the proposed forms in our DFT code, 5 runs (236 atoms): 165 to 350 s each on 16 vCPUs (AMD EPYC, AMD EPYC 9755, Intel Xeon).", "relaxations with a learned potential, and not DFT, 10 runs (236 atoms): 7 to 12 s each on one shared H100.", "HSE06 relaxation in our DFT code, 7 runs (236 to 237 atoms): 712 to 2,753 s each on 16 vCPUs (AMD EPYC, Intel Xeon, Intel Xeon 6975P-C).", "HSE06 single point with a search for lower states in our DFT code (237 atoms): 1,194 s on 32 vCPUs (AMD EPYC).", "HSE06 relaxation in our DFT code, 5 runs (236 atoms): 683 to 2,150 s each on 32 vCPUs (AMD EPYC, Intel Xeon).", "HSE06 single point with a search for lower states in our DFT code, 12 runs (236 atoms): 55 to 92 s each on one H100.", "HISS single point with a search for lower states in our DFT code, 5 runs (236 atoms): 69 to 107 s each on one H100.", "HISS single point with a search for lower states in our DFT code (237 atoms): 1,365 s on 32 vCPUs (AMD EPYC).", "TASK single point with a search for lower states in our DFT code, 5 runs (236 atoms): 16 to 33 s each on one H100.", "TASK single point with a search for lower states in our DFT code (237 atoms): 240 s on 16 vCPUs (AMD EPYC).", "r²SCAN relaxation in our DFT code (237 atoms): 16 s on one H100.", "HSE06 relaxation in our DFT code (474 atoms): 61 s on one H200.", "HSE06 relaxation in our DFT code, 5 runs (473 atoms): 62 to 135 s each on one H100."]}